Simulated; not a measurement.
{"title": "an adsorbed RuF₅ taking F from the terrace, and leaving as RuF₆, on Ru(0001) with 4 F on the cell's terrace", "sort": "a metal adatom's uptake of a ligand, and its desorption", "process": "chemical etching, by neutral molecules or atoms in a vacuum, with no ions, light or solvent", "equation": "*RuF₅ + *F → RuF₆(g)", "notation": "A star marks an atom or group that is bound to the metal, and (g) one molecule in the gas. The adatom is written with every ligand that touches it, whether or not that also touches the terrace.", "surface": "Ru(0001), with one Ru adatom as *RuF₅, and 4 further F on the terrace in each cell (4.0 per nm²). A learned potential relaxed 240 arrangements, and DFT 3 of the lowest that have just those ligands on the adatom, a further F near it and a whole terrace. The lowest that kept those ligands and the terrace in DFT is used, and another form may be lower.", "series": [{"series": "A metal's adatom takes a ligand from the terrace and desorbs (the element that it takes: F; the atoms of that element that it already has: 5; its other ligands, which are O atoms: 0; the atoms of that element on the cell's terrace: 4)", "what_changes": "the metal and its face", "here": "Ru on Ru(0001)"}, {"series": "A metal's adatom takes a ligand from the terrace and desorbs (the metal and its face: Ru on Ru(0001); the element that it takes: F; its other ligands, which are O atoms: 0; the atoms of that element on the cell's terrace: 4)", "what_changes": "the atoms of that element that it already has", "here": 5}, {"series": "A metal's adatom takes a ligand from the terrace and desorbs (the metal and its face: Ru on Ru(0001); the element that it takes: F; the atoms of that element that it already has: 5; its other ligands, which are O atoms: 0)", "what_changes": "the atoms of that element on the cell's terrace", "here": 4}], "method": {"slab": "The slab was cut from the bulk crystal, with 4 atomic layers. The lowest 2 are held at the bulk's places. For this record DFT relaxed all but the 32 held atoms of the slab's 74 (Ru₆₅F₉), in a periodic cell of 10.79 by 10.79 Å at 120° (1.01 nm²) that is 22.5 Å high.", "dft": "Plane-wave PAW DFT, with a cutoff of 570 eV (around which the plane waves fade out), a 3×3 mesh of k-points shifted from Γ by 0.5 and 0.5 of a step, Gaussian smearing of 0.2 eV and a dipole correction. Each gas is one molecule in a box, at the same cutoff. Structures were converged on r²SCAN+rVV10's own forces, to 0.03 eV/Å unless a doubt says otherwise, by our optimiser, in which a learned potential only chooses the next point. Each energy is then a single point with a search for lower electronic states, magnetic ones included. The values in rev-vdW-DF2 and RPBE are such single points on r²SCAN+rVV10's structures, and not those methods' own minima or saddles. RPBE has no dispersion term, so can put a state that dispersion binds, as it does a large adsorbed molecule, far too high.", "search": "Paths were searched with the potential PET-MAD (PET-MAD-S 1.6, learned from r²SCAN without spin), with D3(BJ) added. From 2 choices of reacting atoms it relaxed 240 poses with the bonds half made, tried to climb from 0 of them to saddles, and drove the bonds from 78 other starts, and found 0 paths. The choices were of these sorts: with F pulled along the terrace; with F pulled off the terrace. A path, or another reaction altogether, may exist. Beside those counts, a second search from 20 new starts, with another learned potential, offered DFT no further path.", "zero_point_terms": "They are harmonic, from the vibrations of 10 atoms at and around the reacting bonds, with all the others held."}, "known_errors": ["This sort of step hasn't been checked against measurements. In a related check of 14 measured bonds of H, O, Cl and I atoms to metals, r²SCAN+rVV10 overbound by a mean 12% (28% in the four with a halogen), where RPBE erred by 5%.", "In 25 such steps whose site and path were searched again, from other seeds and harder, the barrier moved by a mean 0.09 eV (16%). It fell by 0.1 to 0.2 eV in four, and rose by 0.1 to 0.5 eV in six. ", "Energies are electronic ones, extrapolated to no smearing, with no zero-point, thermal or entropy terms and no spin–orbit coupling. They hold for this slab and coverage, and the slab's size wasn't varied for this case.", "The adatom stands for one that a step edge, an ion or earlier etching has supplied, and the cost of making it isn't included. Real metals often etch through a thicker reacted layer, or as dimers and trimers, which weren't calculated."], "doubts": ["The leaving molecule has an open shell, for which semilocal DFT without spin–orbit coupling is less sure. That bears only on the energies to the gas."], "reacting_bonds": {"mechanism_searched": "The adatom binds one more F, which may also stay bound to the terrace. The path ends at the adsorbed RuF₆, if that has a minimum, and the desorption is then given only as an energy.", "bonds_to_form": ["Ru65–F71"], "bonds_free_to_break_or_stay": ["Ru51–F71", "Ru56–F71", "Ru52–F71"]}, "outcome": "No path for this step was found, so the barrier is unknown. The search ended thus: “The search with the potential found no path.” The product is the lowest that a separate search with the potential found, relaxed by DFT.", "values": [{"quantity": "barrier", "definition": "No path was found.", "eV": null}, {"quantity": "reaction energy", "definition": "The energy of the products apart less that of the surface before the step. It's negative where the step releases energy. The surface after is the lowest of 3 relaxed forms.", "eV": {"r²SCAN+rVV10": 6.4, "rev-vdW-DF2": 5.47, "RPBE": 3.71}, "agreement": "The slab's 2 methods with dispersion agree on the sign, and span 0.93 eV, or 15% of r²SCAN+rVV10's value. RPBE, without dispersion, has the same sign as r²SCAN+rVV10.", "zero_point_term_to_add_eV": {"r²SCAN+rVV10": 0.0}}, {"quantity": "reaction energy to the lowest adsorbed product found", "definition": "The energy of the lowest adsorbed product of a separate search, to which no path was calculated, less that of the surface before the step. In it the adatom is clear of the terrace, and has F at 1.83 Å (clear of the terrace), F at 1.83 Å (clear of the terrace), F at 1.84 Å (clear of the terrace), F at 2.00 Å (on 1 terrace atom), F at 2.00 Å (on 1 terrace atom) and F at 2.00 Å (on 1 terrace atom).", "eV": {"r²SCAN+rVV10": 1.25, "rev-vdW-DF2": 1.25, "RPBE": 0.59}, "agreement": "The slab's 2 methods with dispersion agree on the sign, and span 0.00 eV, or 0% of r²SCAN+rVV10's value. RPBE, without dispersion, has the same sign as r²SCAN+rVV10."}, {"quantity": "desorption energy from the lowest adsorbed product found", "definition": "The energy of the products apart less that of this adsorbed product. No barrier to it was searched for.", "eV": {"r²SCAN+rVV10": 5.15, "rev-vdW-DF2": 4.22, "RPBE": 3.11}, "agreement": "The slab's 2 methods with dispersion agree on the sign, and span 0.93 eV, or 18% of r²SCAN+rVV10's value. RPBE, without dispersion, has the same sign as r²SCAN+rVV10."}], "notes": ["In the surface after the step the other adsorbed F atoms are in the lowest arrangement that was relaxed for this record, so the energies to the gas include their rearranging."], "states": {"about": "All of these are r²SCAN+rVV10's, unless a key names another method. An atom's number is its place in the cell, and a bonded neighbour is any atom within about 1.3 times the sum of the covalent radii, which at a saddle can be a mere contact. Energies count from the surface before the step, with any arriving gas far away. Atoms' moments are Hirshfeld's. Where a molecule has no bound empty level, its LUMO is a state of its box. A d band's centre is taken from 10 eV below the Fermi level to 5 eV above. The dipole is the whole cell's, and is positive where its positive end is on top.", "in_order": [{"state": "the surface before the step", "is": "a minimum", "energy_eV": 0.0, "lengths_Å": {"Ru65–F71": 4.42, "Ru51–F71": 2.26, "Ru56–F71": 2.29, "Ru52–F71": 2.16}, "bonded_neighbours_Å": {"Ru51": "F71 2.26, 9 Ru at 2.53 to 2.75", "Ru52": "F71 2.16, 9 Ru at 2.55 to 2.74", "Ru56": "F71 2.29, 9 Ru at 2.53 to 2.72", "Ru65": "F66 1.86, F67 1.99, F68 2.01, F69 2.01, F70 2.06, Ru54 2.50, Ru55 2.53, Ru50 2.90", "F71": "Ru52 2.16, Ru51 2.26, Ru56 2.29"}, "bader_charges_e": {"Ru51": 0.2, "Ru52": 0.2, "Ru56": 0.19, "Ru65": 1.52, "F71": -0.64}, "work_function_eV": 6.82, "d_band_centres_from_the_fermi_level_eV": {"Ru51": -1.78, "Ru52": -1.81, "Ru56": -1.81, "Ru65": -1.49}, "dipole_e_Å": -0.97}, {"state": "the surface after the step", "is": "a minimum", "bonded_neighbours_Å": {"Ru51": "F74 2.27, 9 Ru at 2.57 to 2.74", "Ru52": "9 Ru at 2.54 to 2.72", "Ru56": "F73 2.21, 9 Ru at 2.56 to 2.75"}, "bader_charges_e": {"Ru51": 0.13, "Ru52": -0.03, "Ru56": 0.16}, "work_function_eV": 5.48, "dipole_e_Å": -0.19}, {"state": "the leaving gas", "is": "a molecule of RuF₆", "lengths_Å": {"Ru65–F71": 1.82}, "bonded_neighbours_Å": {"Ru65": "F67 1.82, F68 1.82, F69 1.82, F66 1.82, F70 1.82, F71 1.82", "F71": "Ru65 1.82"}, "bader_charges_e": {"Ru65": 2.71, "F71": -0.45}, "moments_muB": {"molecule": 2.0, "Ru65": 1.34, "F66": 0.11, "F67": 0.11, "F68": 0.11}, "homo_lumo_gap_eV": {"r²SCAN+rVV10": 0.34}}]}, "structures": {"about": "Positions in Å of the reacting groups and the atoms that hold them, with the vacuum along +z. The minima and saddles are r²SCAN+rVV10's. The slab is periodic in its plane, so two bonded atoms may be printed a cell apart.", "the surface before the step": "Ru50 -0.01 3.12 12.37; Ru51 -1.38 5.50 12.27; Ru52 -2.66 7.77 12.28; Ru54 2.80 3.04 12.34; Ru55 1.34 5.57 12.35; Ru56 -0.05 7.78 12.27; Ru59 4.02 5.45 12.33; Ru65 1.83 4.13 14.37; F66 2.02 4.21 16.22; F67 0.95 5.91 14.36; F68 2.86 2.40 14.34; F69 0.08 3.14 14.44; F70 3.62 5.15 14.34; F71 -1.45 7.04 13.91", "the surface after the step": "Ru50 0.00 3.13 12.31; Ru51 -1.35 5.44 12.31; Ru52 -2.72 7.78 12.30; Ru54 2.71 3.10 12.30; Ru55 1.32 5.42 12.30; Ru56 -0.02 7.83 12.30; Ru59 -6.74 5.46 12.31"}, "run_times": ["search for an adatom's site with the learned potential PET-MAD and D3(BJ), 2 runs (74 atoms): 481 to 569 s each on 16 vCPUs (AMD EPYC, Intel Xeon).", "r²SCAN+rVV10 relaxation, with the learned potential PET-MAD choosing the steps, 13 runs (67 to 74 atoms): 140 to 1,266 s each on 16 vCPUs (AMD EPYC, Intel Xeon).", "r²SCAN+rVV10 single point, with a search for lower electronic states, 13 runs (67 to 74 atoms): 643 to 2,957 s each on 16 vCPUs (AMD EPYC, Intel Xeon).", "r²SCAN+rVV10 relaxations of a molecule in the DFT code, from several shapes and spins (7 atoms): 425 s on 8 vCPUs (Intel Xeon).", "starts for a second search with the learned potential PET-MAD and D3(BJ), 3 runs (74 atoms): 260 to 584 s each on 8 vCPUs (AMD EPYC).", "searches for saddles and their ends with a learned potential, and not DFT, 3 runs (74 atoms): 84 to 100 s each on one shared H100.", "search for the step's paths with the learned potential PET-MAD and D3(BJ), 3 runs (74 atoms): 2,201 to 4,824 s each on 16 vCPUs (AMD EPYC, Intel Xeon).", "search for the lowest product with the learned potential PET-MAD and D3(BJ) (74 atoms): 152 s on 16 vCPUs (AMD EPYC).", "relaxations with the learned potential PET-MAD and D3(BJ) (67 atoms): 352 s on 8 vCPUs (AMD EPYC).", "r²SCAN+rVV10 relaxation of a molecule in the DFT code, with the learned potential PET-MAD choosing the steps (7 atoms): 108 s on 8 vCPUs (AMD EPYC).", "r²SCAN+rVV10 single point of a molecule in the DFT code, with a search for lower electronic states (7 atoms): 69 s on 8 vCPUs (AMD EPYC).", "r²SCAN+rVV10 relaxation of a molecule in the DFT code, with the learned potential PET-MAD choosing the steps (7 atoms): 105 s on 16 vCPUs (AMD EPYC).", "r²SCAN+rVV10 single point of a molecule in the DFT code, with a search for lower electronic states (7 atoms): 89 s on 16 vCPUs (Intel Xeon).", "rev-vdW-DF2 single point of a molecule in the DFT code, with a search for lower electronic states (7 atoms): 43 s on 8 vCPUs (AMD EPYC).", "RPBE single point of a molecule in the DFT code, with a search for lower electronic states (7 atoms): 31 s on 8 vCPUs (AMD EPYC).", "rev-vdW-DF2 single point, with a search for lower electronic states, 3 runs (67 to 74 atoms): 339 to 536 s each on 16 vCPUs (AMD EPYC).", "RPBE single point, with a search for lower electronic states, 3 runs (67 to 74 atoms): 258 to 409 s each on 16 vCPUs (AMD EPYC).", "r²SCAN+rVV10 force constants by finite differences in the DFT code, 2 runs (67 to 74 atoms): 924 to 2,565 s each on 16 vCPUs (AMD EPYC, Intel Xeon).", "r²SCAN+rVV10 force constants by finite differences in the DFT code (7 atoms): 389 s on 8 vCPUs (AMD EPYC)."]}